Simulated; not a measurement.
{"formula": "CrPS4", "space_group": "C2/m", "property": "magnetic ordering temperature, exchange couplings and magnons", "method": {"name": "r²SCAN linear response, with a classical Monte Carlo", "program": "The DFT code and UppASD 6.0.2"}, "notes": ["The spins are turned slightly, with all the electrons free to relax, and the energy is mapped on E = −Σ J e·e over pairs of unit vectors, so a positive J favours parallel spins.", "The magnons are from linear spin-wave theory without anisotropy.", "The Curie–Weiss temperature is much rougher than an ordering temperature, and can have the wrong sign where couplings compete.", "A coupling's neighbours are the number of such pairs that an atom of its first site has, on average.", "With the same couplings, quantum spins S would have mean-field and Curie–Weiss temperatures (S + 1)/S times as large as these classical ones.", "The remaining notes are on the crystal's structure and ground state.", "A crystal with this formula and space group has been made, but this one began from another, predicted structure, and needn't have the same arrangement of atoms.", "r²SCAN+rVV10 can choose the wrong magnetic order, or give one to a crystal that really has none."], "caution": "Some of these results are doubtful; see the notes after them.", "values": {"neel_temperature_K": 99, "mean_field_temperature_K": 235, "curie_weiss_temperature_K": -258, "model_keeps_the_order": true, "magnon_bandwidth_meV": 47, "fastest_magnon_speed_km_per_s": 29, "slowest_magnon_speed_km_per_s": 0.44, "mean_spins_with_what_they_induce_μB": {"Cr": 2.77}, "chief_couplings": [{"pair": "Cr–Cr", "distance_Å": 3.28, "neighbours": 2, "spins": "opposed", "J_meV": -15.5}, {"pair": "Cr–Cr", "distance_Å": 5.82, "neighbours": 2, "spins": "opposed", "J_meV": -15.8}, {"pair": "Cr–Cr", "distance_Å": 6.57, "neighbours": 2, "spins": "parallel", "J_meV": -1.6}, {"pair": "Cr–Cr", "distance_Å": 6.72, "neighbours": 4, "spins": "half opposed", "J_meV": -0.11}]}, "measured": ["Measured on CrPS4 (C2): Néel temperature 40 K (bulk, approximate).", "Measured on CrPS4 (C2): Néel temperature 36 K."], "structure": {"cell": {"a": 12.654, "b": 3.284, "c": 5.821, "beta": 115.23}, "sites": [["Cr", "2a", 0, 0, 0], ["P", "2d", 0, 0.5, 0.5], ["S", "4i", 0.1145, 0, 0.7699], ["S", "4i", 0.3872, 0, 0.7042]], "relaxed_in": "r²SCAN+rVV10", "starting_structure": "a calculated one from the Alexandria database"}, "ground_state": {"method": "r²SCAN+rVV10", "program": "dft", "energy_above_hull_meV_per_atom": 100, "magnetic_order": "antiferromagnetic"}, "notes_on_the_results": {"notes": ["In this calculation it is an insulator, with a gap of 0.31 eV. That is judged on a k-mesh, between whose points so narrow a gap may close.", "All of one atom's couplings add up to: Cr +60.9 meV. In such a sum each counts as positive where it favours this order. The model fades them out between 7 and 14 Å, and each sum is of the faded ones, though the chief couplings are given whole. In the model, parallel spins lie 64 meV per spin above this order, with the structure held.", "This order isn't quite stable in the model, but cooling it in UppASD finds nothing that is lower by a thousandth of its energy.", "In one direction its order has next to no stiffness, since its layers or chains are hardly coupled or since couplings cancel, and a lone layer or chain of such spins never quite orders. So the Monte Carlo's figure is only an estimate: the temperature at which the order spreads across the finite sample that was simulated, or across one of its layers. Whether and where the real crystal orders would depend on its anisotropy and on quantum fluctuations, which are left out.", "The response is on a k-mesh of 125 points, with a smearing of 0.05 eV.", "For Cr, Mn, Fe and Ni, r²SCAN's couplings are usually too strong (judging by Alaei et al., arXiv:2504.15764). Classical spins order too low, which partly hides that in the temperature.", "The remaining notes are on the crystal's structure and ground state.", "The crystal lies 100 meV per atom above another structure of this formula, in space group C2/m too but 11% larger in volume.", "Calculated moments can open a gap as narrow as this crystal's in one that is really a metal, as r²SCAN's do in TaSe₂, though a real gap may also be wider."]}, "run_times": {"this_property": ["r²SCAN single point (12 atoms, 4×4×4 k-mesh, spin-polarised, light settings): 7 s on 16 vCPUs (Intel Xeon).", "r²SCAN single point with exchange couplings (12 atoms, 5×5×5 k-mesh, spin-polarised): 4.1 min on 16 vCPUs (Intel Xeon).", "UppASD, classical Heisenberg Monte Carlo temperature scan with the model's ground state and spin waves (2 spins and 110 couplings per cell, supercells of some thousands of spins): 2.1 min on 2 vCPUs (AMD EPYC).", "Together these used 72 vCPU-minutes."]}}